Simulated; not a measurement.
{"formula": "GaO", "space_group": "Imm2", "property": "surface energy and band edges", "of": {"face": "(0 1 1)", "terminations": ["half a plane of Ga, with O at 1.89 Å beneath it as cut", "half a plane of Ga, with O at 0.20 Å beneath it as cut"]}, "method": {"name": "r²SCAN on a slab", "program": "dft"}, "notes": ["The cut leaves half of one plane on each side, and a face that ends in a whole plane can have very different values.", "The cut breaks 10.3 Ga–O (1.89 to 1.90 Å) and 3.4 Ga–Ga (2.43 Å) bonds per nm², for the two new faces together.", "The slab's two sides differ, so its energy and stress are their means, and any pair of numbers is in the order of the terminations.", "The slab is bare and stoichiometric. A learned potential (PET-OMat) chose its cut.", "The remaining notes are on the crystal's structure and ground state.", "The crystal lies 37 meV per atom above another structure of this formula, one from our own calculations in space group Pbca.", "The gap in r²SCAN is typically 20 to 30% too narrow, by our tests."], "caution": "Some of these results are doubtful; see the notes after them.", "values": {"mean_surface_energy_J_per_m2": null, "ionisation_energy_eV": null, "electron_affinity_eV": null}, "structure": {"cell": {"a": 3.082, "b": 8.15, "c": 4.87}, "sites": [["Ga", "4d", 0, 0.1488, 0], ["O", "4d", 0, 0.2507, 0.3504]], "relaxed_in": "r²SCAN", "starting_structure": "a calculated one from the Alexandria database", "slab": {"atoms": 48, "thickness_A": 25.1, "surface_cell": {"a": 4.99, "b": 6.16, "gamma": 108.0}}}, "ground_state": {"method": "r²SCAN", "program": "dft", "energy_above_hull_meV_per_atom": 37, "magnetic_order": "none"}, "notes_on_the_results": {"notes": ["As cut, the slab has an electric field inside, from a polar cut or from charge that passes between its sides, and it wasn't relaxed. Another termination of this face needn't have one. Such a field tilts a slab's levels, and makes its energy depend on its thickness. So its figures are unreliable, and none is given as a value."], "on_the_method": {"known_error": "None applies, since it gives no value."}}, "run_times": {"this_property": ["The learned potential PET-OMat, first guess at the structure, which DFT may not use (4 atoms): 11 s on 4 vCPUs (AMD EPYC).", "The learned potential PET-OMat, screening and relaxations of candidate slabs, 4 runs (at most 128 atoms): from 25 s (1 face) to 3.1 min (13 faces) on 16 vCPUs (AMD EPYC), summing to 5.3 min.", "r²SCAN relaxation in a fixed cell, 2 runs (cell with vacuum): 26 s (20 atoms, 16 k-points, 5 steps) and 95 s (48 atoms, 6 k-points, 6 steps) on 4 vCPUs (Intel Xeon).", "r²SCAN single point, 3 runs: from 7 s (4 atoms, 225 k-points) to 31 s (20 atoms, 25 k-points, cell with vacuum) on 4 vCPUs, summing to 63 s.", "r²SCAN single point (48 atoms, 20 k-points, cell with vacuum): 50 s on 16 vCPUs (Intel Xeon).", "r²SCAN relaxation in a fixed cell, 4 runs (cell with vacuum): from 16 s (28 atoms, 16 k-points, 5 steps) to 63 s (72 atoms, 12 k-points, 5 steps) on 16 vCPUs (AMD EPYC), summing to 2.4 min.", "r²SCAN relaxation in a fixed cell, 2 runs (cell with vacuum): 20 s (16 atoms, 24 k-points, 4 steps) and 1.8 min (32 atoms, 12 k-points, 12 steps) on 4 vCPUs (Intel Xeon 6975P-C).", "r²SCAN single point, 14 runs: from 8 s (8 atoms, 120 k-points) to 57 s (4 atoms, 3,168 k-points) on 4 vCPUs, summing to 5.1 min.", "r²SCAN single point, 10 runs: from 18 s (24 atoms, 49 k-points, cell with vacuum) to 2.2 min (48 atoms, 99 k-points, cell with vacuum) on 16 vCPUs (AMD EPYC), summing to 9.1 min.", "r²SCAN single point with band energies, 4 runs (cell with vacuum): from 21 s (24 atoms, 35 k-points, bands at 37 k-points) to 89 s (72 atoms, 20 k-points, bands at 16 k-points) on 16 vCPUs (AMD EPYC), summing to 3.0 min.", "r²SCAN single point with band energies (4 atoms, 135 k-points, bands at 1 k-point): 6 s on 4 vCPUs (AMD EPYC).", "HSE06 single point with band energies (4 atoms, 135 k-points, bands at 2 k-points): 9 s on 16 vCPUs (AMD EPYC).", "HSE06 single point, 4 runs (cell with vacuum): from 17 s (16 atoms, 12 k-points) to 99 s (48 atoms, 6 k-points) on 16 vCPUs (AMD EPYC), summing to 2.9 min.", "Together these used 7.0 vCPU-hours.", "These runs were for 6 cuts of its faces together."]}}